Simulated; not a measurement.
{"formula": "Sc3Ga4Al2", "space_group": "C2/m", "property": "Bader charges", "method": {"name": "r²SCAN, with Bader's analysis of the density", "program": "our DFT code", "known_error": "In our tests on over 100 crystals, our DFT code's and VASP's mean charges of an element differed by 0.01 e in the median, and by about 0.3 e at most, in perchlorates, where our DFT code's match a calculation with all the electrons."}, "notes": ["Sites are numbered by element in the order of the structure's list, and are given only where an element's atoms differ by 0.05 e or more.", "A Bader charge is not an oxidation state: in a salt it's usually smaller, and in an alloy it also counts how the atoms share the space.", "Our own script averages the atoms' charges, and gives any maximum of the density on a bond between two like atoms of a non-metal or metalloid to those atoms.", "Electrons between the atoms, as in an electride, count as an atom's unless the density has a maximum there."], "values": {"mean_charges_e": {"Sc": 1.39, "Ga": -1.43, "Al": 0.77}, "charges_of_unlike_sites_e": {"Ga1": -1.64, "Ga2": -1.21}, "mean_basin_volumes_Å3": {"Sc": 12.1, "Ga": 24.1, "Al": 13.2}}, "structure": {"cell": {"a": 9.977, "b": 4.313, "c": 8.18, "beta": 115.31}, "sites": [["Sc", "2a", 0, 0, 0], ["Sc", "4i", 0.3365, 0, 0.3303], ["Ga", "4i", 0.0688, 0, 0.4032], ["Ga", "4i", 0.2945, 0, 0.9613], ["Al", "4i", 0.3865, 0, 0.7198]], "relaxed_in": "r²SCAN", "starting_structure": "a calculated one from the Alexandria database"}, "ground_state": {"method": "r²SCAN", "program": "our DFT code", "energy_above_hull_meV_per_atom": 10, "magnetic_order": "none"}, "run_times": {"this_property": ["Our DFT code, r²SCAN single point with Bader charges (9 atoms, 576 k-points): 17 s on 16 vCPUs (AMD EPYC)."]}}